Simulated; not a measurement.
{"formula": "Ag4Zn2Ga5", "space_group": "C2/m", "property": "orbital make-up of the electronic states", "method": {"name": "r²SCAN, with Löwdin's projections of the states", "program": "our DFT code", "known_error": "In our tests on 61 crystals, our DFT code and VASP agreed within 0.05 eV on a centre and 1 point on a share nine times in ten, but another choice of orbitals often changes a share by 10 to 60% of itself, and typically moves a centre by 0.1 eV, or by 0.3 for an early metal's d and 0.7 for a metal's p."}, "notes": ["Our DFT code projects the states on free atoms' orbitals, made orthogonal by Löwdin's method, and our own script averages over energy, so counts and shares are approximate.", "A shell's centre is the mean energy of the middle 80% of its filled states, over all its element's atoms, and its marks are the means around their 10% and 90% points. Its count includes its share of the bonds, so a formally empty shell has one too.", "In our tests against measurement (in arXiv:1505.05245 and arXiv:2007.11150), r²SCAN put the d states of Zn and Cd 1.6 to 3.2 eV too high.", "Energies are from the Fermi level, and states are counted down to −12 eV, or −17 for Zn 3d, Ga 4s and Ga 4p. A shell may have gaps between its marks, so its centre is a mean and needn't be a level. Weight in a distant band can pull a mark far out, and the centre too.", "Densities of states are of both spins, and are converged to about 5%, except beside narrow peaks and in dips. Those at the Fermi level are averaged over about 0.1 eV, so beside a steep edge they take in its tail.", "The rest of the states lies in shells that aren't named, such as most elements' outer s, or in no orbital, as between the atoms. Most metals' empty p shells aren't projected on, so their neighbours' counts and shares take in part of that weight."], "structure": {"cell": {"a": 19.579, "b": 2.947, "c": 6.511, "beta": 102.54}, "sites": [["Ag", "4i", 0.1813, 0, 0.4498], ["Ag", "4i", 0.4536, 0, 0.6369], ["Zn", "4i", 0.0864, 0, 0.7224], ["Ga", "2a", 0, 0, 0], ["Ga", "4i", 0.2779, 0, 0.1847], ["Ga", "4i", 0.3666, 0, 0.9187]], "relaxed_in": "r²SCAN", "starting_structure": "a calculated one from the Alexandria database"}, "values": {"filled_shells": {"Ag 4d": {"electrons_per_atom": 9.8, "centre_eV": -5.35, "lower_mark_eV": -6.6, "upper_mark_eV": -4.1}, "Zn 3d": {"electrons_per_atom": 10.0, "centre_eV": -7.75, "lower_mark_eV": -8.0, "upper_mark_eV": -7.1}, "Ga 4s": {"electrons_per_atom": 1.3, "centre_eV": -5.88, "lower_mark_eV": -10.1, "upper_mark_eV": -1.3}, "Ga 4p": {"electrons_per_atom": 2.3, "centre_eV": -4.07, "lower_mark_eV": -8.7, "upper_mark_eV": -0.7}}, "states_at_the_fermi_level_per_eV_per_atom": 0.28, "mean_states_per_eV_per_atom_in_ranges_from_the_fermi_level": {"−1.5 to 0 eV": 0.31, "−0.3 to 0 eV": 0.3, "0 to 0.3 eV": 0.27, "0 to 1.5 eV": 0.29}, "shares_at_the_fermi_level_percent": {"Ga 4p": 51, "Ga 4s": 15, "Ag 4d": 7, "the rest": 27}, "states_at_the_fermi_level_per_eV_per_atom_of_its_element": {"Ag 4d": 0.052, "Zn 3d": 0.008, "Ga 4s": 0.092, "Ga 4p": 0.32}}, "ground_state": {"method": "r²SCAN", "program": "our DFT code", "energy_above_hull_meV_per_atom": 69, "magnetic_order": "none"}, "notes_on_the_results": {"notes": ["Within 1.5 eV of the Fermi level the density of states, per eV and atom and averaged over about 0.1 eV, is highest (0.34) at −0.50 eV. Within 1.5 eV of the Fermi level it is lowest (0.26) at +0.45 eV."]}, "run_times": {"this_property": ["Our DFT code, r²SCAN single point with density of states (11 atoms, 864 k-points, 5,324-point k-mesh for the density of states): 3.3 min on 16 vCPUs (Intel Xeon)."]}}